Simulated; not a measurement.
{"formula": "PbTe", "space_group": "Fm-3m", "property": "the optical frequencies, with the atoms that move in each", "method": {"name": "lattice dynamics at Γ, starting from the crystal as relaxed in HSE06+D3", "program": "our DFT code", "run_in": "HSE06+D3", "as_run": ["Our DFT code calculated the vibrations at Γ by perturbation theory in HSE06+D3, for the relaxed crystal."], "in_general": "The harmonic frequencies at the zone centre of the primitive cell are calculated in the ground state's own method and magnetic order, for a metal or an insulator. They leave out the longitudinal shift, anharmonicity and the rest of the zone, so they can't show that a crystal is stable. Against 15 or more crystals' measurements, r²SCAN's and HSE06's highest frequency was typically 2 or 3% off, more if soft. Our DFT code gives the force constants, or VASP the forces on displaced atoms, from which our own scripts take them. The scripts impose the crystal's symmetry and the acoustic sum rule, and find the modes."}, "notes": ["Our DFT code calculated the vibrations at Γ by perturbation theory in HSE06+D3, for the relaxed crystal."], "structure": {"cell": {"a": 6.394}, "sites": [["Pb", "4a", 0, 0, 0], ["Te", "4b", 0.5, 0.5, 0.5]], "relaxed_in": "HSE06+D3", "starting_structure": "a measured one from the Crystallography Open Database"}, "values": {"lowest_optical_vibration_at_Γ_in_cm⁻¹": 46, "highest_vibration_at_Γ_without_the_longitudinal_shift_in_cm⁻¹": 46}, "notes_on_the_results": {"notes": ["Optical vibrations at Γ in cm⁻¹: 46 (×3). Its kinetic energy is 62% Te and 38% Pb. In a polar crystal these are the transverse frequencies.", "Each element's frequency in cm⁻¹, if one of its atoms moved in every primitive cell, all in step, with the other atoms held, as a root mean square over sites and directions: Pb 28 and Te 36. The root mean square of all the frequencies at Γ, with the three acoustic ones as zero, is 32 cm⁻¹."]}, "run_times": {"this_calculation": ["Our DFT code, HSE06+D3 DFPT Γ-point phonons with their ground state (2 atoms, 7×7×7 k-mesh): 45 s on 16 vCPUs (Intel Xeon)."]}}